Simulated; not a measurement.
{"formula": "CaPd4Si3", "space_group": "P4/mmm", "property": "plasma frequency and Fermi velocity", "method": {"name": "r²SCAN", "program": "The DFT code and BoltzTraP2 26.3.1", "known_error": "In our tests on 28 metals, its plasma frequencies missed the measured ones by 13% in the median and were mostly too high, most of all in the magnets Fe and FeSn, at 1.7 and 2.6 times the measured."}, "notes": ["BoltzTraP2 interpolated the bands from 369 irreducible k-points. The sums over the Fermi surface are at 300 K, without spin–orbit coupling. The plasma frequency is Drude's, unscreened. All electrons are taken to have one mean free path λ, which isn't calculated. Correlations that make electrons heavier are left out."], "structure": {"cell": {"a": 4.104, "c": 7.84}, "sites": [["Ca", "1a", 0, 0, 0], ["Pd", "4i", 0, 0.5, 0.319], ["Si", "1b", 0, 0, 0.5], ["Si", "2h", 0.5, 0.5, 0.1523]], "relaxed_in": "r²SCAN", "starting_structure": "a calculated one from the Alexandria database"}, "values": {"plasma_frequency_eV": 4.94, "rms_fermi_velocity_1e5_m_per_s": 5.52, "resistivity_times_mean_free_path_1e-16_ohm_m2": 11.7, "lowest_plasma_frequency_eV": 3.79, "highest_plasma_frequency_eV": 5.42, "resistivity_times_mean_free_path_along_best_axis_1e-16_ohm_m2": 9.63, "resistivity_times_mean_free_path_along_worst_axis_1e-16_ohm_m2": 20.4}, "ground_state": {"method": "r²SCAN", "program": "dft", "energy_above_hull_meV_per_atom": 23, "magnetic_order": "none"}, "notes_on_the_results": {"notes": ["The plasma frequency is 5.42 eV in the ab plane and 3.79 along c, with a root mean square of 4.94. On their own k-mesh, these sums have 0.51 states per eV and atom at the Fermi level.", "The resistivity times λ is 9.63 × 10⁻¹⁶ Ω m² in the ab plane and 20.4 along c, with a harmonic mean of 11.7."]}, "run_times": {"this_property": ["r²SCAN single point with band energies, 5 runs (8 atoms, 384 k-points): from 9 s (bands at 65 k-points) to 33 s (bands at 369 k-points) on 4 vCPUs, summing to 90 s.", "BoltzTraP2, band interpolation and Boltzmann transport, 3 runs (8 atoms, 6 bands): from 6 s (65 irreducible k-points) to 9 s (369 irreducible k-points) on 4 vCPUs (AMD EPYC), summing to 22 s.", "Together these used 7.5 vCPU-minutes."]}}